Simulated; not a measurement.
{"formula": "Si", "space_group": "Fd-3m", "property": "point defect", "of": {"defect": "W on Si's site"}, "method": {"name": "HSE06 supercell at one k-point, with the atoms relaxed from where r²SCAN left them after a search in PBEsol, and corrected for its size", "program": "VASP 6.6.1, with our DFT code for the band gap and the permittivities, and pydefect 0.10.1 for the correction", "known_error": "Twelve levels of V to Ni in five semiconductors, none an oxide or halide, lay 0.2 eV too near the valence band on average and up to 0.75; those tests had no relaxation in the hybrid and no 4d or 5d guest. This method failed a later check on impurities of many sorts, though it would have passed without the cases in Ge. It missed 11 of 52 measured levels, and we allowed at most a fifth. With each missed one put at a band edge, it was off by 17% of the gap on average, and a guess of mid-gap by 24%. That leaves out 54 more, which it hadn't settled or hadn't been run for. Of the 33 in hosts other than Ge it missed 2, and was off by 9%, against that guess's 24%."}, "notes": ["Where W has a partly filled d or f shell, its levels are less sure, since its starting structures and spins come from semilocal functionals, and a hybrid too can misplace such a shell.", "Each charge's spin was chosen at a k-point that splits degenerate levels, and in PBEsol unless another came close there, so a higher one may be the true one. Only the nearest neighbours are listed, so longer bonds may be left out.", "Spin–orbit coupling is left out, though it is strong in the 5d shell of W, so any level or spin that involves that shell is less sure."], "caution": "Some of these results are doubtful; see the notes after them.", "structure": {"origin_choice": 2, "cell": {"a": 5.444}, "sites": [["Si", "8a", 0.125, 0.125, 0.125]], "relaxed_in": "r²SCAN", "starting_structure": "a measured one from the Crystallography Open Database"}, "values": {"host_band_gap_eV": 1.15, "stable_charges": [0], "transition_levels": []}, "ground_state": {"method": "r²SCAN", "program": "our DFT code", "energy_above_hull_meV_per_atom": 0, "magnetic_order": "none"}, "notes_on_the_results": {"notes": ["Charges from +2 to −2 were calculated, in a supercell of 54 atoms whose images lie 11.5 Å apart. There, at one mean-value k-point, away from Γ, VASP relaxed 21 defect structures with PBEsol, and then, with r²SCAN, the best at each charge that the defect held. A relaxation stops, often at its first step in the second functional, once it is predicted to gain under 4 meV more in the first or 8 meV in the second, and that gain is counted. One that runs out of steps may have up to 50 meV left. The size correction (after Kumagai and Oba) uses a static permittivity of 11.7.", "VASP then relaxed the perfect cell and six of the defect's structures in HSE06, on the same lattice. The perfect cell's atoms hardly moved. The valence-band top is the perfect cell's highest level, moved by r²SCAN's step from its k-point to the true top, and the gap of 1.1 eV is HSE06's by our DFT code.", "With r²SCAN, VASP also ran the states that are stable or nearly so in a larger supercell, of 128 atoms whose images lie 15.4 Å apart, but at a charge of +1, a carrier that was held in the first cell didn't stay localised there. So they all keep the first cell's energies, of which that state's is less sure than usual.", "The defect is neutral at every Fermi level, with no level found in the gap. No positive state was found to be stable in the gap (though the crossing (+1/0) lies only 0.33 eV inside the valence band). No negative state was found to be stable in the gap (though the crossing (0/−1) lies only 0.08 eV inside the conduction band).", "Counting from the valence-band top, the study from r²SCAN's energies, in the same gap, has no level in the gap.", "At a charge of 0, with two unpaired electrons and 86% of the atoms' spin on one W, it has 4 Si at 2.42 to 2.45 Å, where Si had 4 Si at 2.36 Å.", "At a charge of +2 it can rearrange, but the best such structure that was found misses being stable by 0.69 eV where it comes nearest: it has 4 Si at 2.39 to 2.66 Å, where Si had 4 Si at 2.36 Å, and lies 0.8 Å off the site.", "The defect's own relaxation in HSE06 gained 0.01 eV at +2, 0.01 eV at +1, 0.00 eV at 0, 0.00 eV at −1 and 0.00 eV at −2.", "The functionals r²SCAN, HSE06 and DD-RSH-CAM agree that this defect stays neutral, with no donor or acceptor level. Further charges may be stable in r²SCAN. These results aren't independent: each hybrid starts from r²SCAN's structures and spins and tries no other charge, and r²SCAN takes HSE06's band edges.", "Across a series of dopants on Si's site in this crystal, r²SCAN, HSE06 and DD-RSH-CAM agree on the trend of the levels that all three give as values. Among 11 dopants, 61 pairs of those levels have the same charges and lie at least 5% of the gap apart in some functional, and all three put 61 of these pairs in the same order. That leaves out any level that one of them doesn't settle, on which they may agree less. On whether a dopant can turn positive, negative, both or neither anywhere in the gap, they agree for 14 of the 19 whose stable charges all three give.", "The remaining notes are on the crystal's structure and ground state.", "At its size, the gap in r²SCAN is typically 20 to 40% too narrow, by our tests, and can be under half the real one."]}, "run_times": {"this_property": ["Our DFT code, r²SCAN single point (2 atoms, 6×6×6 k-mesh): 5 s on 4 vCPUs (Intel Xeon).", "Our DFT code, HSE06 single point with band energies (2 atoms, 7×7×7 k-mesh, bands at 3 k-points): 4 s on 16 vCPUs (Intel Xeon).", "Our DFT code, r²SCAN single point with band energies (2 atoms, 432 k-points, bands at 4 k-points): 5 s on 4 vCPUs (Intel Xeon).", "Our DFT code, r²SCAN DFPT Γ-point phonons, permittivity and Born charges with their ground state (2 atoms, 7×7×7 k-mesh, 12×12×12 k-mesh for the density and further k-points of its own for the field's response): 14 s on 4 vCPUs (Intel Xeon).", "pydefect, finite-size charge corrections, 28 runs: 1 to 3 s each on 4 vCPUs (AMD EPYC), summing to 60 s.", "Its runs, timed or not, include those on the perfect crystal, and the semilocal search for the defect's structures."]}}